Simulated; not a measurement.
{"material": "amorphous SiO₂/largely crystalline HfO₂ with an oxide layer of 75% Ga and 25% Y", "family": "dipole layers between amorphous silica and largely crystalline hafnia", "design": {"dopant": "Ga", "codopant": "Y", "share": 25}, "added_cations_1e14_per_cm2": {"Ga": 5.44, "Y": 1.81}, "method": "Learned potentials made this structure. NEP89 quenched the two films, and PET-MAD relaxed them, and then, with every mass set to 25 u, melted the middle of the stack at 5000 K, held it at 3200 K for 4.5 ps, cooled it to 1400 K in 9 ps and then to 100 K, and relaxed it. r²SCAN at 500 eV (PAW, Γ point, dipole correction) then relaxed it for up to 12 steps, towards 0.12 eV/Å. Atoms tagged 0 stayed where the potentials put them, and those tagged 2 moved as one body. The undoped stacks' and crystalline oxides' values were calculated beforehand in the DFT code, with the same PAW files. A threshold shift is the vacuum step of a blank, which is the same stack with a layer of HfO₂, less this stack's.", "check_against_measurements": "This method missed its check: for six elements, differences between mean shifts were 0.32 V off, where 0.25 was allowed and predicting no change gives 0.44. That supports a large change's direction, and not its size. The other quantities are unchecked. No measured shift was compared for Ga. Measured with Y alone, in other stacks: −0.14 V for 0.1 nm of its oxide, and −0.22 V for 0.7 nm (Zheng et al., IEEE Transactions on Electron Devices, 2022).", "limits": "There is no silicon channel, gate metal or fixed charge, and the layer was put at the interface by hand. The potentials have no explicit long-range electrostatics. PET-MAD's energies favour large dipoles more than r²SCAN's do, so it probably exaggerates differences between layers. The slab's free faces can set its gap. The melt's height is fixed by an assumed volume for each oxide, which the added thickness mostly repeats.", "note": "This is one small glass. Its step scatters from glass to glass by 0.6 to 1.2 V, depending on the layer, so only the mean of many is a prediction. A state's shares are as the DFT code divides it among the atoms, and another division would give other shares.", "zero_of_the_shifts": "The blank only adds HfO₂ to HfO₂, which should shift nothing, yet its vacuum step lies 0.26 ± 0.05 V from that of the stack with no layer, for an unknown cause. So the zero of these shifts is unsure by about that much, and those from the blank were mostly more negative than the measured ones. This layer's mean shift is negative from the blank and positive from the stack with no layer, so the calculation doesn't show which way it moves a threshold.", "threshold_shift_of_all_cells_V": {"mean": -0.03, "standard_error": 0.063, "cells": 128, "mean_from_the_stack_with_no_layer": 0.234}, "r2SCAN": {"vacuum_step_hafnia_less_silica_eV": -1.873, "slab_gap_eV": 3.481, "highest_filled_state_shares": {"O": 0.94, "Si": 0.03, "Hf": 0.01, "Ga": 0.01, "Y": 0.01}, "lowest_empty_state_shares": {"O": 0.32, "Si": 0.0, "Hf": 0.67, "Ga": 0.0, "Y": 0.0}, "threshold_shift_V": -0.513, "largest_force_left_eV_per_angstrom": 0.097, "dopants": {"Ga": {"effective_coordination_number": 3.97, "oxygen_bond_angstrom": 1.857, "share_of_its_oxygens_on_Si": 0.38, "share_of_its_oxygens_on_Hf": 0.67}, "Y": {"effective_coordination_number": 4.42, "oxygen_bond_angstrom": 2.243, "share_of_its_oxygens_on_Si": 0.73, "share_of_its_oxygens_on_Hf": 0.45}}, "Si_O_Si_bridges": 40, "oxygens_on_one_Si": 16, "O_O_bonds": 0}, "structure_from_the_learned_potentials": {"cell_angstrom": [10.5, 10.5, 29.0], "elements": "O Si Si Si O O O Si O O O Si Si O Si O Si Si Si O Si O O Si O O O Si Si O O O O O Si O O Si O O Si O O O O Si O O Si O O O O Si O Si O O O Si Si O O Si O O O O O O O O Hf O O Hf O O O O Hf O O Hf Hf O Hf O O O Hf O Hf O O O O O Hf O Hf O O O Hf O O Hf O O Hf Hf O O Hf O O O O Hf Hf O O O O Hf O Hf O O Hf O O O Hf O O O Hf O Hf O O Hf O O Ga O Ga O O Ga O Ga Ga O O Y O O Y O Ga O", "tags": "11100011111001000110111001011001110001011000001100101011000001110010000121212211121221122211111221212111221211112122221122111122221211222222112111111111111111111111", "positions_angstrom": [[2.143, 1.252, 12.408], [3.523, 4.578, 11.366], [6.349, 7.423, 9.276], [1.159, 3.825, 6.076], [6.919, 7.622, 6.092], [6.469, 1.469, 6.313], [3.963, 3.681, 12.652], [0.262, 4.455, 11.436], [9.667, 8.296, 11.428], [7.846, 2.248, 10.948], [4.119, 10.162, 11.468], [8.874, 3.632, 6.402], [10.361, 4.846, 8.577], [5.356, 4.741, 15.431], [3.841, 4.795, 5.88], [1.033, 4.197, 7.663], [7.846, 0.888, 6.991], [7.348, 0.912, 10.171], [4.733, 10.013, 9.97], [4.77, 3.497, 5.481], [5.599, 6.566, 11.89], [10.049, 0.435, 10.57], [9.965, 5.776, 11.756], [8.081, 8.376, 6.976], [1.217, 0.791, 8.313], [10.372, 3.258, 12.431], [1.856, 8.238, 7.494], [4.167, 4.051, 16.22], [0.678, 10.355, 9.542], [8.982, 2.022, 6.695], [10.392, 9.069, 8.946], [5.54, 8.002, 12.538], [4.104, 6.061, 11.376], [5.224, 10.101, 15.877], [2.26, 1.358, 7.21], [3.602, 4.779, 7.479], [3.718, 9.927, 8.703], [9.352, 9.864, 11.619], [2.317, 4.683, 5.288], [10.384, 4.034, 9.941], [2.574, 10.289, 11.947], [7.567, 8.204, 8.535], [1.594, 2.268, 6.061], [10.159, 4.002, 5.45], [4.715, 6.122, 5.558], [6.066, 3.047, 6.364], [6.021, 5.431, 12.996], [5.457, 8.604, 9.869], [0.318, 7.854, 7.969], [0.245, 6.421, 8.743], [1.798, 9.835, 10.581], [8.157, 9.908, 6.434], [2.427, 9.295, 13.211], [4.162, 3.597, 8.422], [1.889, 4.552, 11.663], [1.32, 4.215, 16.565], [7.372, 3.883, 5.84], [3.384, 2.216, 8.023], [7.768, 0.681, 8.576], [3.17, 9.232, 7.327], [5.41, 7.195, 6.568], [3.92, 3.869, 9.978], [6.587, 6.459, 10.547], [9.62, 7.118, 12.584], [5.585, 6.609, 8.083], [2.811, 0.039, 6.434], [5.74, 0.779, 9.966], [9.612, 7.793, 6.848], [8.996, 4.578, 7.724], [4.389, 8.449, 6.636], [5.712, 3.369, 7.936], [9.553, 1.627, 16.666], [4.189, 10.498, 23.284], [5.778, 1.402, 13.338], [5.662, 10.499, 21.899], [2.888, 10.231, 19.524], [2.897, 8.756, 23.656], [8.182, 6.998, 21.704], [7.926, 3.986, 17.606], [6.714, 0.065, 17.868], [7.71, 10.484, 19.618], [8.185, 3.498, 21.706], [6.8, 8.748, 20.081], [4.189, 3.499, 23.286], [6.773, 5.252, 22.19], [9.533, 10.476, 18.999], [8.384, 3.217, 15.66], [5.656, 7.0, 21.896], [0.09, 1.748, 23.707], [0.09, 8.75, 23.709], [5.604, 3.246, 13.86], [9.115, 8.105, 17.162], [5.321, 1.24, 16.927], [6.618, 2.318, 15.89], [9.838, 2.937, 19.359], [2.936, 10.5, 21.698], [5.337, 8.748, 23.712], [1.522, 10.348, 17.98], [9.441, 3.498, 23.287], [1.512, 7.482, 17.768], [1.523, 5.253, 22.185], [1.845, 1.688, 19.97], [6.317, 7.661, 15.219], [9.114, 1.857, 14.22], [1.526, 1.751, 22.183], [0.405, 7.002, 21.894], [1.625, 8.767, 20.144], [6.776, 1.749, 22.192], [7.845, 9.894, 15.1], [7.055, 1.861, 20.003], [6.996, 8.871, 16.535], [5.729, 6.997, 19.51], [5.661, 3.5, 21.9], [1.711, 5.098, 19.934], [1.526, 8.751, 22.182], [0.41, 0.001, 21.893], [0.088, 5.25, 23.709], [5.335, 5.25, 23.712], [0.73, 3.498, 15.287], [7.884, 3.723, 19.557], [9.439, 7.0, 23.286], [8.187, 10.493, 21.706], [4.111, 1.27, 18.782], [6.607, 5.218, 20.083], [4.083, 8.533, 19.277], [0.182, 1.403, 18.284], [2.934, 3.501, 21.702], [9.444, 10.497, 23.286], [8.148, 5.252, 23.66], [8.15, 1.751, 23.661], [8.619, 6.099, 17.422], [2.894, 5.255, 23.656], [6.831, 7.044, 17.847], [4.481, 3.447, 17.717], [6.775, 8.75, 22.19], [2.93, 7.009, 21.7], [0.409, 3.502, 21.894], [2.898, 1.752, 23.655], [4.186, 7.001, 23.285], [5.338, 1.749, 23.712], [2.522, 7.073, 19.385], [0.374, 9.706, 15.573], [8.148, 8.749, 23.662], [3.178, 3.12, 19.299], [9.93, 10.125, 13.137], [4.126, 5.888, 19.148], [8.62, 2.577, 12.575], [9.113, 5.525, 19.355], [0.416, 8.818, 17.238], [8.183, 7.144, 13.234], [0.292, 7.295, 13.695], [0.161, 4.593, 19.144], [7.612, 3.656, 13.732], [7.069, 6.216, 14.341], [0.814, 8.985, 13.904], [2.764, 4.915, 16.287], [3.905, 2.66, 15.315], [5.916, 9.755, 13.634], [0.161, 5.109, 17.291], [8.298, 5.385, 15.558], [1.992, 2.927, 13.544], [1.675, 3.143, 17.85], [9.422, 0.292, 15.046], [7.77, 10.203, 11.298]]}, "structure_after_r2SCAN": {"cell_angstrom": [10.5, 10.5, 29.0], "elements": "O Si Si Si O O O Si O O O Si Si O Si O Si Si Si O Si O O Si O O O Si Si O O O O O Si O O Si O O Si O O O O Si O O Si O O O O Si O Si O O O Si Si O O Si O O O O O O O O Hf O O Hf O O O O Hf O O Hf Hf O Hf O O O Hf O Hf O O O O O Hf O Hf O O O Hf O O Hf O O Hf Hf O O Hf O O O O Hf Hf O O O O Hf O Hf O O Hf O O O Hf O O O Hf O Hf O O Hf O O Ga O Ga O O Ga O Ga Ga O O Y O O Y O Ga O", "tags": "11100011111001000110111001011001110001011000001100101011000001110010000121212211121221122211111221212111221211112122221122111122221211222222112111111111111111111111", "positions_angstrom": [[2.092, 1.288, 12.416], [3.392, 4.632, 11.323], [6.333, 7.448, 9.266], [1.159, 3.825, 6.076], [6.919, 7.622, 6.092], [6.469, 1.469, 6.313], [3.784, 3.76, 12.64], [0.137, 4.505, 11.389], [9.48, 8.34, 11.329], [7.772, 2.356, 10.853], [4.082, 10.213, 11.445], [8.874, 3.632, 6.402], [10.361, 4.846, 8.577], [5.141, 4.783, 15.38], [3.841, 4.795, 5.88], [1.033, 4.197, 7.663], [7.846, 0.888, 6.991], [7.284, 0.996, 10.125], [4.724, 10.057, 9.952], [4.77, 3.497, 5.481], [5.464, 6.6, 11.832], [9.976, 0.467, 10.5], [9.767, 5.802, 11.614], [8.081, 8.376, 6.976], [1.217, 0.791, 8.313], [10.249, 3.332, 12.413], [1.856, 8.238, 7.494], [3.945, 4.094, 16.149], [0.642, 10.375, 9.525], [8.982, 2.022, 6.695], [10.392, 9.069, 8.946], [5.418, 8.03, 12.479], [3.974, 6.117, 11.295], [5.052, 10.162, 15.666], [2.26, 1.358, 7.21], [3.602, 4.779, 7.479], [3.718, 9.927, 8.703], [9.255, 9.915, 11.544], [2.317, 4.683, 5.288], [10.351, 3.992, 9.909], [2.531, 10.332, 11.936], [7.567, 8.204, 8.535], [1.594, 2.268, 6.061], [10.159, 4.002, 5.45], [4.715, 6.122, 5.558], [6.066, 3.047, 6.364], [5.86, 5.458, 12.938], [5.5, 8.676, 9.862], [0.318, 7.854, 7.969], [0.245, 6.421, 8.743], [1.745, 9.873, 10.589], [8.157, 9.908, 6.434], [2.378, 9.318, 13.179], [4.162, 3.597, 8.422], [1.758, 4.645, 11.61], [1.062, 4.237, 16.465], [7.372, 3.883, 5.84], [3.384, 2.216, 8.023], [7.768, 0.681, 8.576], [3.17, 9.232, 7.327], [5.41, 7.195, 6.568], [3.856, 3.878, 9.974], [6.504, 6.474, 10.54], [9.476, 7.147, 12.464], [5.585, 6.609, 8.083], [2.811, 0.039, 6.434], [5.679, 0.86, 9.913], [9.612, 7.793, 6.848], [8.996, 4.578, 7.724], [4.389, 8.449, 6.636], [5.712, 3.369, 7.936], [9.354, 1.626, 16.552], [3.88, 10.535, 23.163], [5.649, 1.507, 13.208], [5.353, 10.536, 21.778], [2.606, 10.249, 19.408], [2.588, 8.792, 23.535], [7.873, 7.034, 21.584], [7.693, 4.006, 17.497], [6.435, 0.105, 17.732], [7.373, 10.532, 19.496], [7.876, 3.535, 21.585], [6.484, 8.793, 19.971], [3.88, 3.535, 23.166], [6.465, 5.288, 22.07], [9.199, 10.542, 18.916], [8.224, 3.23, 15.572], [5.348, 7.036, 21.776], [-0.219, 1.785, 23.586], [-0.219, 8.786, 23.588], [5.456, 3.319, 13.795], [8.904, 8.143, 17.039], [5.057, 1.283, 16.731], [6.429, 2.351, 15.784], [9.56, 2.97, 19.25], [2.627, 10.536, 21.577], [5.028, 8.784, 23.591], [1.228, 10.356, 17.875], [9.132, 3.535, 23.166], [1.285, 7.493, 17.637], [1.214, 5.29, 22.064], [1.549, 1.7, 19.856], [6.138, 7.674, 15.124], [8.899, 1.855, 14.108], [1.218, 1.787, 22.063], [0.096, 7.038, 21.773], [1.328, 8.797, 20.023], [6.468, 1.785, 22.071], [7.693, 9.9, 14.952], [6.735, 1.911, 19.89], [6.792, 8.925, 16.387], [5.461, 7.037, 19.372], [5.352, 3.536, 21.779], [1.418, 5.142, 19.831], [1.217, 8.788, 22.062], [0.102, 0.037, 21.772], [-0.221, 5.287, 23.589], [5.026, 5.287, 23.592], [0.443, 3.52, 15.199], [7.6, 3.757, 19.434], [9.13, 7.036, 23.166], [7.878, 10.529, 21.585], [3.794, 1.285, 18.597], [6.324, 5.256, 19.958], [3.794, 8.577, 19.172], [-0.097, 1.408, 18.21], [2.625, 3.538, 21.582], [9.135, 10.533, 23.165], [7.839, 5.288, 23.539], [7.841, 1.788, 23.54], [8.371, 6.153, 17.329], [2.585, 5.292, 23.535], [6.598, 7.115, 17.741], [4.228, 3.528, 17.66], [6.466, 8.786, 22.069], [2.621, 7.045, 21.58], [0.1, 3.538, 21.773], [2.589, 1.788, 23.534], [3.877, 7.037, 23.164], [5.029, 1.785, 23.592], [2.248, 7.098, 19.275], [0.216, 9.692, 15.445], [7.839, 8.785, 23.542], [2.896, 3.118, 19.167], [9.88, 10.151, 13.042], [3.854, 5.944, 19.003], [8.482, 2.658, 12.499], [8.837, 5.564, 19.263], [0.204, 8.834, 17.106], [8.07, 7.17, 13.174], [0.208, 7.305, 13.505], [-0.122, 4.622, 19.04], [7.472, 3.721, 13.668], [6.928, 6.256, 14.254], [0.737, 8.979, 13.8], [2.509, 4.905, 16.127], [3.737, 2.657, 15.281], [5.779, 9.851, 13.473], [-0.084, 5.14, 17.199], [8.111, 5.418, 15.485], [1.813, 2.984, 13.5], [1.422, 3.164, 17.734], [9.28, 0.286, 14.892], [7.68, 10.325, 11.297]]}, "run_times": ["melt and quench of 2 cells with the learned potential PET-MAD, 64 runs (164 atoms): 2,656 to 9,174 s each on 4 vCPUs (AMD EPYC, Intel Xeon).", "r²SCAN relaxation, 128 runs (164 atoms): 116 to 869 s each on 16 vCPUs (AMD EPYC, Intel Xeon).", "HSE06 single point, 4 runs (164 atoms): 796 to 1,583 s each on 16 vCPUs (Intel Xeon)."]}